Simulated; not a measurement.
{"conductor": "TiN (rock salt)", "space_group": "Fm-3m (225)", "shape": "a free-standing (100) film", "atoms_in_the_bare_cut's_repeat": "Ti3N3", "cover_on_the_upper_face": "Cl", "nominal_thickness_nm_at_r²SCAN's_lattice": 0.64, "series": ["The (100) films of TiN (rock salt), with Cl on the upper face", "Covers on the 0.64 nm (100) film of TiN (rock salt)"], "about": "The ballistic conductance counts the channels that are open along the current, with the atoms at rest. It's the most that this perfect periodic structure could pass, with ideal contacts, and isn't a resistivity: a real line conducts far less once it's longer than a mean free path, and roughness can scatter its surface's states most.", "method": "Plane-wave PAW DFT in VASP, in r²SCAN, PBEsol and RPBE, at 450 eV, with the datasets N, Cl and Ti_pv, about 13 Å of vacuum and no dipole correction. The structure is r²SCAN's, and in PBEsol and RPBE it's scaled evenly to that method's own bulk volume, without being relaxed again. The self-consistent run, which gives the work function, has a Gaussian smearing of 0.06 eV, and k-points that span 60 Å or more. In its fixed potential we took the bands and their slopes at 210 k-points in r²SCAN, on a mesh that is 2 times as fine near the Fermi level. Our own script then continued each level linearly across its cell of that mesh, found the chemical potential at 300 K, and averaged the number of open channels over the electrons' energies. The bulk's values are calculated likewise, along the same direction. The nominal thickness is that of a layer that holds the conductor's atoms at the bulk's mean volume for an atom. The adsorption energy is over the bare film and half of a molecule of Cl2, at 0 K and with no zero-point energy, so a negative one binds. 1 fΩ m² is 10⁻¹⁵ Ω m², and one quantum is 77.5 µS.", "structure_found_by": "It's a flat cut through the crystal. It keeps r²SCAN's bulk lattice along its plane, in the shortest repeat. PBEsol relaxed all its atoms, both as cut and from a shaken start with no symmetry. The shaken one ended no lower, to within 4 meV, so r²SCAN then relaxed the other. Longer repeats and other packings weren't searched, so it needn't be the lowest form, and a real film might reconstruct or break up. One Cl atom in each 2 of those repeats was then set on the upper face at 6 places in turn, and the whole film was shaken and relaxed in PBEsol. Those ended up to 0.00 eV apart, and r²SCAN relaxed the lowest, in any symmetry that it nearly had and that cost it no energy. Other coverages, other orders and starts beneath the face weren't tried. The cover has one atom in every 2 repeats of the bare film, or 5.6 per nm². It's perfectly ordered, so it changes the bands but scatters nothing. Its atoms lie 4.2 Å apart, in rows that are 4.2 Å apart and run at 45° to [011] and 0° to [001]. r²SCAN's relaxation has 0.1 eV of smearing, and k-points that span 40 Å or more. With those it also tried a start with parallel moments and one with mixed signs. No moment of 0.1 μB stayed that lowers the cell by 3 meV, so the final runs start with no spin.", "tests": "Our sums gave free electrons' exact conductance within 1% in one, two and three dimensions, but they can miscount at a node or a small gap, usually upwards, unless the mesh there is very fine. Several metals' bulk conductances are within about 1% of those that a second code, our DFT code, gave by another method, and CoSi's and CuAl2's within 3%. A finer mesh moved most tested bulks' by at most about 1%. In seven films, of Cu, Ru, Mo, NiAl, MoP, CoSi and NbAs, a cutoff of 600 eV, 5 Å more vacuum, denser k-points or a finer mesh for the bands moved r²SCAN's conductance by at most 1.1%, its excess energy by 0.4% and its work function by 0.03 eV (0.7%). ", "lab_check": "The conductance hasn't been checked against measurements. The work functions missed our check, on 24 clean faces of ten elements, in films of 1.5 nm or more, against Derry, Kern and Worth's recommended values (as arXiv:1902.07811 quotes them). On average r²SCAN's were 0.28 eV (5.9%) off, PBEsol's 0.20 eV (4.2%) and RPBE's 0.41 eV (8.7%), mostly too low, where our mark was 5%. Their changes between faces were 38 to 43% off, against a mark of 35%, though about 89% had the right sign.", "results": {"r²SCAN": {"ballistic_conductance_along": {"[011]": {"in_quanta_of_2e2_over_h_per_nm_of_width": 7.31, "per_area_of_the_cross_section_per_fOhm_m2": 0.891, "the_bulk's_per_fOhm_m2": 1.26, "over_the_bulk's": 0.709, "over_the_bare_film's": 0.756, "quanta_with_the_chemical_potential_shifted_by_eV": {"-0.2": 7.13, "-0.1": 7.16, "+0.1": 7.66, "+0.2": 8.75}, "conductivity_over_the_bulk's_if_all_states_had_one_lifetime": 0.615}, "[001]": {"in_quanta_of_2e2_over_h_per_nm_of_width": 6.85, "per_area_of_the_cross_section_per_fOhm_m2": 0.835, "the_bulk's_per_fOhm_m2": 1.13, "over_the_bulk's": 0.742, "over_the_bare_film's": 0.78, "quanta_with_the_chemical_potential_shifted_by_eV": {"-0.2": 6.8, "-0.1": 6.76, "+0.1": 6.93, "+0.2": 7.83}, "conductivity_over_the_bulk's_if_all_states_had_one_lifetime": 0.615}}, "density_of_states_at_the_chemical_potential_per_eV_and_atom_of_the_conductor": 0.332, "the_bulk's_density_of_states": 0.409, "mean_of_the_two_faces'_work_functions_eV": 4.23, "adsorption_energy_eV_per_atom": -2.42}, "PBEsol": {"lengths_scaled_by": 0.9933, "ballistic_conductance_along": {"[011]": {"in_quanta_of_2e2_over_h_per_nm_of_width": 7.28, "per_area_of_the_cross_section_per_fOhm_m2": 0.894, "the_bulk's_per_fOhm_m2": 1.27, "over_the_bulk's": 0.705, "over_the_bare_film's": 0.748, "quanta_with_the_chemical_potential_shifted_by_eV": {"-0.2": 7.18, "-0.1": 7.23, "+0.1": 7.6, "+0.2": 8.49}, "conductivity_over_the_bulk's_if_all_states_had_one_lifetime": 0.612}, "[001]": {"in_quanta_of_2e2_over_h_per_nm_of_width": 6.84, "per_area_of_the_cross_section_per_fOhm_m2": 0.84, "the_bulk's_per_fOhm_m2": 1.13, "over_the_bulk's": 0.742, "over_the_bare_film's": 0.775, "quanta_with_the_chemical_potential_shifted_by_eV": {"-0.2": 6.81, "-0.1": 6.79, "+0.1": 6.92, "+0.2": 7.59}, "conductivity_over_the_bulk's_if_all_states_had_one_lifetime": 0.612}}, "density_of_states_at_the_chemical_potential_per_eV_and_atom_of_the_conductor": 0.321, "the_bulk's_density_of_states": 0.404, "mean_of_the_two_faces'_work_functions_eV": 4.29, "adsorption_energy_eV_per_atom": -2.02}, "RPBE": {"lengths_scaled_by": 1.0095, "ballistic_conductance_along": {"[011]": {"in_quanta_of_2e2_over_h_per_nm_of_width": 7.21, "per_area_of_the_cross_section_per_fOhm_m2": 0.871, "the_bulk's_per_fOhm_m2": 1.23, "over_the_bulk's": 0.708, "over_the_bare_film's": 0.748, "quanta_with_the_chemical_potential_shifted_by_eV": {"-0.2": 7.03, "-0.1": 7.09, "+0.1": 7.58, "+0.2": 8.86}, "conductivity_over_the_bulk's_if_all_states_had_one_lifetime": 0.617}, "[001]": {"in_quanta_of_2e2_over_h_per_nm_of_width": 6.76, "per_area_of_the_cross_section_per_fOhm_m2": 0.817, "the_bulk's_per_fOhm_m2": 1.1, "over_the_bulk's": 0.744, "over_the_bare_film's": 0.775, "quanta_with_the_chemical_potential_shifted_by_eV": {"-0.2": 6.73, "-0.1": 6.69, "+0.1": 6.87, "+0.2": 7.98}, "conductivity_over_the_bulk's_if_all_states_had_one_lifetime": 0.617}}, "density_of_states_at_the_chemical_potential_per_eV_and_atom_of_the_conductor": 0.352, "the_bulk's_density_of_states": 0.44, "mean_of_the_two_faces'_work_functions_eV": 4.18, "adsorption_energy_eV_per_atom": -1.88}}, "agreement_on_the_conductance_per_area": {"[011]": {"range_across_methods_as_percent_of_their_mean": 3, "it_is": "below the bulk's in every method"}, "[001]": {"range_across_methods_as_percent_of_their_mean": 3, "it_is": "below the bulk's in every method"}}, "inside_the_film": {"about": "In r²SCAN. The shares of the conductance along [011] weigh each state by its projections on the atoms' spheres, which favour d orbitals.", "layers": 3, "spacings_of_the_top_layers_in_the_bulk_and_here_A": [[2.117, 2.117], [2.117, 2.1]], "the_cover": {"atoms_per_nm2": 5.6, "height_over_the_conductor's_highest_atom_A": 2.25, "bonds_within_1.25_times_its_shortest_A": {"Ti": [2.25]}, "percent_of_the_conductance": 0.4}, "percent_of_the_conductance_by_layer_from_the_top": [["Ti2N2", 21.6], ["Ti2N2", 40.5], ["Ti2N2", 37.5]]}, "structure_in_r²SCAN": {"repeat_A": [[2.9943, 2.9943, 0.0], [-2.9943, 2.9943, 0.0]], "currents'_directions": {"[011]": [1.0, 0.0, 0.0], "[001]": [0.707, 0.707, 0.0]}, "atoms_A": [["N", 1.551, 1.382, 7.336], ["Ti", 0.054, -0.115, 7.514], ["N", 0.054, -0.115, 9.522], ["Ti", 1.551, 1.382, 9.515], ["N", 1.551, 1.382, 11.603], ["Ti", 0.054, -0.115, 11.533], ["N", 1.551, 4.377, 7.336], ["Ti", 0.054, 2.88, 7.492], ["N", 0.054, 2.88, 9.528], ["Ti", 1.551, 4.377, 9.515], ["N", 1.551, 4.377, 11.603], ["Ti", 0.054, 2.88, 11.809], ["Cl", 0.054, 2.88, 14.062]]}, "run_times": ["r²SCAN relaxation of a bulk crystal, in VASP, 2 runs (2 atoms): 19 to 41 s each on 16 vCPUs (AMD EPYC).", "r²SCAN bands of a bulk crystal, in VASP (2 atoms): 343 s on 16 vCPUs (Intel Xeon).", "PBEsol relaxation of a bulk crystal, in VASP, 2 runs (2 atoms): 12 to 13 s each on 16 vCPUs (AMD EPYC, Intel Xeon).", "PBEsol bands of a bulk crystal, in VASP (2 atoms): 87 s on 16 vCPUs (Intel Xeon).", "RPBE relaxation of a bulk crystal, in VASP, 2 runs (2 atoms): 11 to 15 s each on 16 vCPUs (AMD EPYC, Intel Xeon).", "RPBE bands of a bulk crystal, in VASP (2 atoms): 105 s on 16 vCPUs (Intel Xeon).", "PBEsol relaxation of a film, in VASP, 9 runs (6 to 13 atoms): 58 to 1,126 s each on 16 vCPUs (AMD EPYC, Intel Xeon).", "r²SCAN relaxation of a film, in VASP, 2 runs (6 to 13 atoms): 111 to 262 s each on 16 vCPUs (AMD EPYC, Intel Xeon).", "r²SCAN single point of a film, in VASP, 5 runs (6 to 13 atoms): 104 to 491 s each on 16 vCPUs (AMD EPYC).", "r²SCAN bands of a film, in VASP, 2 runs (6 to 13 atoms): 466 to 1,262 s each on 16 vCPUs (AMD EPYC, Intel Xeon).", "r²SCAN single point of a bulk crystal, in VASP (2 atoms): 57 s on 16 vCPUs (Intel Xeon).", "PBEsol bands of a film, in VASP, 2 runs (6 to 13 atoms): 346 to 805 s each on 16 vCPUs (AMD EPYC, Intel Xeon).", "PBEsol single point of a bulk crystal, in VASP (2 atoms): 21 s on 16 vCPUs (Intel Xeon).", "RPBE bands of a film, in VASP, 2 runs (6 to 13 atoms): 366 to 763 s each on 16 vCPUs (AMD EPYC, Intel Xeon).", "RPBE single point of a bulk crystal, in VASP (2 atoms): 18 s on 16 vCPUs (Intel Xeon).", "PBEsol relaxation of a film, in VASP, which ended unfinished, 2 runs (13 atoms): 1,074 to 1,329 s each on 16 vCPUs (AMD EPYC).", "r²SCAN relaxation of a molecule, in VASP, 2 runs (2 atoms): 20 to 36 s each on 16 vCPUs (Intel Xeon).", "r²SCAN single point of a molecule, in VASP (2 atoms): 18 s on 16 vCPUs (AMD EPYC).", "PBEsol single point of a film, in VASP (6 atoms): 42 s on 16 vCPUs (AMD EPYC).", "PBEsol relaxation of a molecule, in VASP, 2 runs (2 atoms): 10 to 11 s each on 16 vCPUs (Intel Xeon).", "PBEsol single point of a molecule, in VASP (2 atoms): 6 s on 16 vCPUs (Intel Xeon).", "RPBE single point of a film, in VASP (6 atoms): 59 s on 16 vCPUs (AMD EPYC).", "RPBE relaxation of a molecule, in VASP, 2 runs (2 atoms): 8 to 14 s each on 16 vCPUs (AMD EPYC).", "RPBE single point of a molecule, in VASP (2 atoms): 9 s on 16 vCPUs (AMD EPYC)."]}